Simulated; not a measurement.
{"series": "Ge adatoms on metals' close-packed faces", "what_changes": "the substrate's metal", "about": "These values are gathered from the members' own records, and the series may have further members that aren't given here. A pair of members is compared in the methods that have both. The methods disagree on it if two put it in opposite orders, each by more than any stated margin, and it's otherwise too close to tell if one is within that margin. Signs are counted likewise. A percentage is null where the mean size is within the margin. Agreement between methods doesn't show that they're right.", "quantities": [{"quantity": "barrier for hopping, in the easiest direction, in eV", "methods_and_checks": ["Plane-wave PAW in the DFT code. Sites and paths were searched on a learned potential that was corrected to each member's first method, and were converged in every semilocal one, while any hybrid's values are single points. A barrier for hopping is the highest saddle on the lowest route that was found from the adatom's lowest site to a copy of it, less that site's energy. On flat faces, mostly of metals, r²SCAN+rVV10's barriers have a median error of 26% against 87 measurements, which misses our mark of 20%."], "members": [{"member": "Mg(0001)", "r²SCAN+rVV10": 0.085, "PBEsol": 0.109, "RPBE": 0.091}, {"member": "Al(111)", "note": "Its own record lists a doubt.", "r²SCAN+rVV10": 0.052, "PBEsol": 0.037, "RPBE": 0.05}, {"member": "Ti(0001)", "note": "Its own record lists a doubt.", "PBEsol": 0.043, "r²SCAN+rVV10": 0.07, "RPBE": 0.138}, {"member": "Co(0001)", "RPBE": 0.025, "r²SCAN+rVV10": 0.117}, {"member": "fcc Co(111)", "RPBE": 0.049, "r²SCAN+rVV10": 0.113}, {"member": "Ni(111)", "RPBE": 0.088, "r²SCAN+rVV10": 0.113}, {"member": "Cu(111)", "r²SCAN+rVV10": 0.067, "PBEsol": 0.067, "RPBE": 0.061}, {"member": "Zn(0001)", "r²SCAN+rVV10": 0.115, "PBEsol": 0.109, "RPBE": 0.082}, {"member": "Zr(0001)", "note": "Its own record lists a doubt.", "PBEsol": 0.131, "r²SCAN+rVV10": 0.114, "RPBE": 0.098}, {"member": "Ru(0001)", "r²SCAN+rVV10": 0.257, "PBEsol": 0.226, "RPBE": 0.201}, {"member": "Rh(111)", "note": "Its own record lists a doubt.", "PBEsol": 0.212, "r²SCAN+rVV10": 0.23, "RPBE": 0.191}, {"member": "Pd(111)", "note": "Its own record lists a doubt.", "PBEsol": 0.217, "r²SCAN+rVV10": 0.223, "RPBE": 0.198}, {"member": "Ag(111)", "r²SCAN+rVV10": 0.078, "PBEsol": 0.09, "RPBE": 0.055}, {"member": "Hf(0001)", "note": "Its own record lists a doubt.", "PBEsol": 0.211, "r²SCAN+rVV10": 0.321, "RPBE": 0.284}, {"member": "Re(0001)", "r²SCAN+rVV10": 0.198, "PBEsol": 0.168, "RPBE": 0.157}, {"member": "Os(0001)", "r²SCAN+rVV10": 0.29, "PBEsol": 0.251, "RPBE": 0.221}, {"member": "Ir(111)", "r²SCAN+rVV10": 0.207, "PBEsol": 0.196, "RPBE": 0.166}, {"member": "Pt(111)", "note": "Its own record lists a doubt.", "r²SCAN+rVV10": 0.273, "PBEsol": 0.252, "RPBE": 0.231}], "agreement": {"margin": 0.02, "RPBE against r²SCAN+rVV10": {"on_each_member's_sign": {"agree": 18, "disagree": 0}, "on_each_pair's_order": {"agree": 109, "disagree": 10, "too_close_to_tell": 34}, "mean_difference": -0.0298, "mean_absolute_difference_as_percent_of_the_mean_size": 23.4, "mean_absolute_difference_in_changes_between_members_as_percent_of_their_mean_size": 37.1}, "PBEsol against r²SCAN+rVV10": {"on_each_member's_sign": {"agree": 15, "disagree": 0}, "on_each_pair's_order": {"agree": 80, "disagree": 2, "too_close_to_tell": 23}, "mean_difference": -0.0174, "mean_absolute_difference_as_percent_of_the_mean_size": 14.2, "mean_absolute_difference_in_changes_between_members_as_percent_of_their_mean_size": 30.0}}}, {"quantity": "barrier for exchange with a surface atom, in eV", "methods_and_checks": ["Plane-wave PAW in the DFT code. Sites and paths were searched on a learned potential that was corrected to each member's first method, and were converged in every semilocal one, while any hybrid's values are single points. In an exchange the adatom takes a surface atom's place, and that atom becomes the adatom. On flat faces, mostly of metals, r²SCAN+rVV10's barriers have a median error of 26% against 87 measurements, which misses our mark of 20%."], "members": [{"member": "Mg(0001)", "r²SCAN+rVV10": 0.43, "PBEsol": 0.364, "RPBE": 0.429}, {"member": "Ag(111)", "r²SCAN+rVV10": 0.756, "PBEsol": 0.816, "RPBE": 0.472}], "agreement": {"margin": 0.02, "all methods": {"on_each_member's_sign": {"agree": 2, "disagree": 0}, "on_each_pair's_order": {"agree": 1, "disagree": 0}}, "PBEsol against r²SCAN+rVV10": {"on_each_member's_sign": {"agree": 2, "disagree": 0}, "on_each_pair's_order": {"agree": 1, "disagree": 0}, "mean_difference": -0.003, "mean_absolute_difference_as_percent_of_the_mean_size": 10.6, "mean_absolute_difference_in_changes_between_members_as_percent_of_their_mean_size": 38.7}, "RPBE against r²SCAN+rVV10": {"on_each_member's_sign": {"agree": 2, "disagree": 0}, "on_each_pair's_order": {"agree": 1, "disagree": 0}, "mean_difference": -0.143, "mean_absolute_difference_as_percent_of_the_mean_size": 24.0, "mean_absolute_difference_in_changes_between_members_as_percent_of_their_mean_size": 86.8}}}, {"quantity": "adsorption energy, in eV", "methods_and_checks": ["Plane-wave PAW in the DFT code. Sites and paths were searched on a learned potential that was corrected to each member's first method, and were converged in every semilocal one, while any hybrid's values are single points. An adsorption energy is from the clean slab and the free atom, and is negative where the atom binds. Against 26 measured adsorption energies of metal atoms, nearly all on metals, r²SCAN+rVV10's median error is 26% (0.53 eV; always guessing the measured median gives 15%), and it binds too strongly in 21. That misses our mark of 10%."], "members": [{"member": "Mg(0001)", "r²SCAN+rVV10": -3.178, "PBEsol": -3.413, "RPBE": -2.789}, {"member": "Al(111)", "note": "Its own record lists a doubt.", "r²SCAN+rVV10": -3.816, "PBEsol": -4.019, "RPBE": -3.32}, {"member": "Ti(0001)", "note": "Its own record lists a doubt.", "PBEsol": -5.033, "r²SCAN+rVV10": -4.735, "RPBE": -4.248}, {"member": "Co(0001)", "RPBE": -3.768, "r²SCAN+rVV10": -4.554}, {"member": "fcc Co(111)", "RPBE": -3.803, "r²SCAN+rVV10": -4.711}, {"member": "Ni(111)", "RPBE": -4.085, "r²SCAN+rVV10": -4.837}, {"member": "Cu(111)", "r²SCAN+rVV10": -3.788, "PBEsol": -3.943, "RPBE": -3.056}, {"member": "Zn(0001)", "r²SCAN+rVV10": -2.92, "PBEsol": -3.146, "RPBE": -2.392}, {"member": "Zr(0001)", "note": "Its own record lists a doubt.", "PBEsol": -4.998, "r²SCAN+rVV10": -4.859, "RPBE": -4.12}, {"member": "Ru(0001)", "r²SCAN+rVV10": -5.231, "PBEsol": -5.327, "RPBE": -4.407}, {"member": "Rh(111)", "note": "Its own record lists a doubt.", "PBEsol": -5.519, "r²SCAN+rVV10": -5.392, "RPBE": -4.568}, {"member": "Pd(111)", "note": "Its own record lists a doubt.", "PBEsol": -5.775, "r²SCAN+rVV10": -5.512, "RPBE": -4.716}, {"member": "Ag(111)", "r²SCAN+rVV10": -3.025, "PBEsol": -3.325, "RPBE": -2.376}, {"member": "Hf(0001)", "note": "Its own record lists a doubt.", "PBEsol": -4.923, "r²SCAN+rVV10": -4.912, "RPBE": -4.148}, {"member": "Re(0001)", "r²SCAN+rVV10": -4.898, "PBEsol": -4.99, "RPBE": -4.083}, {"member": "Os(0001)", "r²SCAN+rVV10": -5.266, "PBEsol": -5.345, "RPBE": -4.446}, {"member": "Ir(111)", "r²SCAN+rVV10": -5.369, "PBEsol": -5.442, "RPBE": -4.532}, {"member": "Pt(111)", "note": "Its own record lists a doubt.", "r²SCAN+rVV10": -5.786, "PBEsol": -5.816, "RPBE": -4.913}], "agreement": {"margin": 0.02, "all methods": {"on_each_member's_sign": {"agree": 18, "disagree": 0}, "on_each_pair's_order": {"agree": 143, "disagree": 7, "too_close_to_tell": 3}}, "RPBE against r²SCAN+rVV10": {"on_each_member's_sign": {"agree": 18, "disagree": 0}, "on_each_pair's_order": {"agree": 145, "disagree": 5, "too_close_to_tell": 3}, "mean_difference": 0.723, "mean_absolute_difference_as_percent_of_the_mean_size": 15.7, "mean_absolute_difference_in_changes_between_members_as_percent_of_their_mean_size": 16.5}, "PBEsol against r²SCAN+rVV10": {"on_each_member's_sign": {"agree": 15, "disagree": 0}, "on_each_pair's_order": {"agree": 98, "disagree": 4, "too_close_to_tell": 3}, "mean_difference": -0.155, "mean_absolute_difference_as_percent_of_the_mean_size": 3.4, "mean_absolute_difference_in_changes_between_members_as_percent_of_their_mean_size": 10.1}}}]}